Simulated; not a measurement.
{"formula": "Y2Cr3Si4", "space_group": "P2_1/c", "property": "magnetic ground state among collinear orders", "method": {"name": "r²SCAN", "program": "dft", "known_error": "On metals of V to Ni other than oxides and halides in our tests, it told rightly whether a magnet has a net moment or is an antiferromagnet in 82 of 96, made strong magnets' net moments 14% too large on average, and gave moments to 13 of 22 that have no magnetic order. Its competing phases and elements may have used any of our builds. Put on one zero, their energies agreed within 0.13 meV per atom in nine of ten, but about one magnetic run in fifty ended in another state."}, "notes": ["The moments are spins alone, and a site's is that within a sphere whose radius is about 0.4 of its atom's shortest bond.", "A label such as Cr1 counts that element's sites, in the structure's order.", "r²SCAN puts the magnetic metals Cr, Fe and Co too low in energy beside many of their compounds, so one that has been made can seem unstable, most of all where that element is among its competing phases.", "Plain r²SCAN's moments in the antiferromagnetic metals that we tested were about right where the measured ones are large, but 1 to 2 μB too high where those are about 2 μB or less. Plain r²SCAN also gives moments, small or large, to many metals that have no magnetic order.", "r²SCAN's large moments on Cr made several metals' volumes over 5% too large in our tests."], "caution": "Some of these results are doubtful; see the notes after them.", "values": {"magnetic_order": "antiferromagnetic", "kind_of_order_is_decided_in_this_method": true, "net_moment_μB_per_formula_unit": 0.0, "site_moments_μB": {"Cr1": [2.93, -2.93], "Cr2": [2.76, -2.76, 2.73, -2.73], "Si1": [0.03, -0.03], "Si2": [0.07, -0.07, 0.0]}, "list_of_orders": [{"order": "the ground state's order (spins opposed in half of the Cr1–Cr2 pairs at 2.99 Å, half at 3.06 Å and all of the Cr2–Cr2 pairs at 4.52 Å)", "energy_meV_per_magnetic_atom": -203}, {"order": "spins opposed in all of the Cr1–Cr2 pairs at 2.99 Å, all at 3.06 Å and all of the Cr2–Cr2 pairs at 4.52 Å", "energy_meV_per_magnetic_atom": -174}, {"order": "spins opposed in all of the Cr1–Cr2 pairs at 2.99 Å, all at 3.06 Å and none of the Cr2–Cr2 pairs at 4.52 Å", "energy_meV_per_magnetic_atom": -126}, {"order": "parallel spins", "energy_meV_per_magnetic_atom": 0}]}, "structure": {"cell": {"a": 6.853, "b": 6.898, "c": 6.794, "beta": 109.49}, "sites": [["Y", "4e", 0.31, 0.1704, 0.436], ["Cr", "2a", 0, 0, 0], ["Cr", "4e", 0.2487, 0.6594, 0.25], ["Si", "4e", 0.0085, 0.6306, 0.8743], ["Si", "4e", 0.4083, 0.5491, 0.6264]], "relaxed_in": "r²SCAN", "starting_structure": "a guess, made by putting other elements into another crystal's structure, and relaxing or resizing it with learned potentials"}, "ground_state": {"method": "r²SCAN", "program": "dft", "energy_above_hull_meV_per_atom": 123}, "notes_on_the_results": {"notes": ["By their coarse meshes of k-points, the list's energies can be several meV off.", "Spins are opposed in half of the Cr1–Cr2 pairs at 2.99 Å and in half at 3.06 Å. The spins form (010) layers 1.2 Å apart, three up and three down.", "This is the lowest state found from 33 collinear starts. The list's distances and energies, per Cr, are from rougher runs with fewer k-points, on one structure close to the final one. With the two compared states relaxed and with the full k-points, this state lies 133 meV per Cr below parallel spins. The list leaves out further states, from −121 up.", "By our own fit to the orders' energies, the couplings compete. So a non-collinear order, which this search leaves out, may be lower.", "In its magnetic order, a distortion shifts atoms by up to 0.07 Å, which is averaged out in the structure that is given."]}}